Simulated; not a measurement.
{"formula": "NiI2F2", "space_group": "Cmmm", "property": "magnetic ground state among collinear orders", "method": {"name": "r²SCAN+U+rVV10 (U = 2.4 eV on Ni)", "program": "dft", "known_error": "On oxides and halides with a U in our tests, it told rightly whether a magnet has a net moment or is an antiferromagnet in 158 of 184, missed measured ordered moments by 0.3 μB on average, and gave an order to 10 of 11 that really have none. Its competing phases and elements may have used any of our builds. Put on one zero, their energies agreed within 0.13 meV per atom in nine of ten, but about one magnetic run in fifty ended in another state."}, "notes": ["The moments are spins alone, and a site's is that within a sphere whose radius is about 0.4 of its atom's shortest bond.", "The values with spin–orbit coupling rest on a further run, with no atom moved and the spins started along c. All the others leave it out.", "The polarisation is averaged over about 0.1 eV.", "Moments that are too large can reverse the polarisation's sign, as they do in iron."], "caution": "Some of these results are doubtful; see the notes after them.", "structure": {"cell": {"a": 6.277, "b": 7.861, "c": 3.976}, "sites": [["Ni", "2a", 0, 0, 0], ["I", "4j", 0, 0.2474, 0.5], ["F", "4g", 0.2876, 0, 0]], "relaxed_in": "r²SCAN+U+rVV10 (U = 2.4 eV on Ni)", "starting_structure": "a calculated one from the Open Quantum Materials Database"}, "values": {"magnetic_order": "ferromagnetic", "kind_of_order_is_decided_in_this_method": true, "net_moment_μB_per_formula_unit": 1.25, "magnetisation_T": 0.15, "site_moments_μB": {"Ni": 1.26, "F": -0.04}, "spin_polarisation_at_fermi_level_percent": 84, "with_spin_orbit": {"sizes_of_spin_moments_μB": {"Ni": 1.34}, "net_spin_moment_μB_per_formula_unit": 1.53}, "without_it_on_the_same_k_points": {"sizes_of_spin_moments_μB": {"Ni": 1.3}, "net_spin_moment_μB_per_formula_unit": 1.56}, "list_of_orders": [{"order": "parallel spins", "energy_meV_per_magnetic_atom": 0}, {"order": "spins opposed in none of the Ni–Ni pairs at 4.00 Å and 1/4 at 5.05 Å", "energy_meV_per_magnetic_atom": 15.0}, {"order": "spins opposed in all of the Ni–Ni pairs at 4.00 Å and all at 5.05 Å", "energy_meV_per_magnetic_atom": 16.5}, {"order": "spins opposed in none of the Ni–Ni pairs at 4.00 Å and half at 5.05 Å", "energy_meV_per_magnetic_atom": 26}]}, "ground_state": {"method": "r²SCAN+U+rVV10", "program": "dft", "energy_above_hull_meV_per_atom": 492}, "notes_on_the_results": {"notes": ["By their coarse meshes of k-points, the list's energies can be several meV off.", "This is the lowest state found from 12 collinear starts. The list's distances and energies, per Ni, are from rougher runs with fewer k-points, on the structure relaxed from parallel spins. With the two compared states relaxed and with the full k-points, the best other state of short period (spins opposed in all of the pairs at 4.00 Å and all at 5.05 Å) lies 17.8 meV per Ni higher. An order that turns over less often, as with two layers up and two down, or unevenly, as with one spin in four, lies closer to parallel spins, at +13.1 meV per Ni with the full k-points, but isn't counted as the best other state. The list leaves out further states, from +31 up.", "The electrons with a U may settle in several states, and this is the lowest that a search found in this cell.", "The crystal comes out as a metal with its U, which suits insulators: a U favours moments, and an order of charges or orbitals that would open a gap can be missed."]}}